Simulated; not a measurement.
{"formula": "MgIn", "space_group": "R-3m", "property": "plasma frequency and Fermi velocity", "method": {"name": "r²SCAN", "program": "The DFT code and BoltzTraP2 26.3.1", "known_error": "In our tests on 28 metals, its plasma frequencies missed the measured ones by 13% in the median and were mostly too high, most of all in the magnets Fe and FeSn, at 1.7 and 2.6 times the measured."}, "notes": ["BoltzTraP2 interpolated the bands from 1161 irreducible k-points. The sums over the Fermi surface are at 300 K, without spin–orbit coupling. The plasma frequency is Drude's, unscreened. All electrons are taken to have one mean free path λ, which isn't calculated. Correlations that make electrons heavier are left out."], "caution": "The crystal's structure or ground state is in some doubt; see the notes after the results.", "values": {"plasma_frequency_eV": 8.56, "rms_fermi_velocity_1e5_m_per_s": 13.7, "resistivity_times_mean_free_path_1e-16_ohm_m2": 9.51, "lowest_plasma_frequency_eV": 7.37, "highest_plasma_frequency_eV": 9.1, "resistivity_times_mean_free_path_along_best_axis_1e-16_ohm_m2": 8.79, "resistivity_times_mean_free_path_along_worst_axis_1e-16_ohm_m2": 11.4}, "structure": {"cell": {"a": 3.361, "c": 14.291}, "sites": [["Mg", "3a", 0, 0, 0], ["In", "3b", 0, 0, 0.5]], "relaxed_in": "r²SCAN", "starting_structure": "a calculated one from the Materials Project"}, "ground_state": {"method": "r²SCAN", "program": "dft", "energy_above_hull_meV_per_atom": 20, "magnetic_order": "none"}, "notes_on_the_results": {"notes": ["The plasma frequency is 9.10 eV in the ab plane and 7.37 along c, with a root mean square of 8.56. On their own k-mesh, these sums have 0.35 states per eV and atom at the Fermi level.", "The resistivity times λ is 8.79 × 10⁻¹⁶ Ω m² in the ab plane and 11.4 along c, with a harmonic mean of 9.51.", "The remaining notes are on the crystal's structure and ground state.", "The crystal's relaxation began in space group C2/m with 2 atoms in the primitive cell, and ended within 0.03 Å of the higher symmetry of space group R-3m.", "The crystal lies 20 meV per atom above another structure of this formula, a measured one (COD 1538230) in space group P4/mmm."]}, "run_times": {"this_property": ["r²SCAN single point with band energies, 3 runs (2 atoms, 1,008 k-points): from 10 s (bands at 429 k-points) to 11 s (bands at 1,161 k-points) on 4 vCPUs (AMD EPYC), summing to 31 s.", "BoltzTraP2, band interpolation and Boltzmann transport, 2 runs (2 atoms, 3 bands): 9 s (429 irreducible k-points) and 14 s (1,161 irreducible k-points) on 4 vCPUs (AMD EPYC).", "Together these used 3.6 vCPU-minutes."]}}